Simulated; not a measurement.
{"formula": "Ni(N2H4)3(NO3)2", "space_group": "P-3c1", "property": "orbital make-up of the electronic states", "method": {"name": "r²SCAN+rVV10, with Löwdin's projections of the states", "program": "our DFT code", "known_error": "In our tests on 61 crystals, our DFT code and VASP agreed within 0.05 eV on a centre and 1 point on a share nine times in ten, but another choice of orbitals often changes a share by 10 to 60% of itself, and typically moves a centre by 0.1 eV, or by 0.3 for an early metal's d and 0.7 for a metal's p."}, "notes": ["Our DFT code projects the states on free atoms' orbitals, made orthogonal by Löwdin's method, and our own script averages over energy, so counts and shares are approximate.", "A shell's centre is the mean energy of the middle 80% of its filled states, over all its element's atoms, and its marks are the means around their 10% and 90% points. Its count includes its share of the bonds, so a formally empty shell has one too.", "What a shell has below the lowest energy that is counted, as in the 2s bands of N, O and F, is left out, so its count can be short.", "Energies are from the valence-band top, and states are counted down to −12 eV. A shell may have gaps between its marks, so its centre is a mean and needn't be a level. Weight in a distant band can pull a mark far out, and the centre too.", "The shares of the highest filled and the lowest empty state are means over any states that are degenerate with them. Those within 0.3 eV can differ, since a flatter band nearby can outweigh that state.", "The rest of the states lies in shells that aren't named, such as most elements' outer s, or in no orbital, as between the atoms. Most metals' empty p shells aren't projected on, so their neighbours' counts and shares take in part of that weight.", "The remaining notes are on the crystal's structure and ground state.", "Without a U, the gap in r²SCAN+rVV10 of a compound with moments on an open d shell can be several times too narrow.", "r²SCAN+rVV10 can choose the wrong magnetic order, or give one to a crystal that really has none."], "values": {"filled_shells": {"Ni 3d": {"electrons_per_atom": 8.3, "centre_eV": -1.47, "lower_mark_eV": -4.2, "upper_mark_eV": -0.4}, "O 2p": {"electrons_per_atom": 4.5, "centre_eV": -4.25, "lower_mark_eV": -9.4, "upper_mark_eV": -1.6}, "N 2p": {"electrons_per_atom": 3.3, "centre_eV": -6.64, "lower_mark_eV": -9.2, "upper_mark_eV": -2.5}, "H 1s": {"electrons_per_atom": 0.4, "centre_eV": -7.39, "lower_mark_eV": -9.5, "upper_mark_eV": -3.6}}, "shares_within_0.3_eV_of_the_valence_band_top_percent": {"N 2p": 44, "Ni 3d": 42, "H 1s": 3, "O 2p": 2, "the rest": 9}, "shares_within_0.3_eV_of_the_conduction_band_bottom_percent": {"O 2p": 53, "N 2p": 38, "H 1s": 2, "Ni 3d": 2, "the rest": 5}, "shares_of_the_highest_filled_state_percent": {"N 2p": 46, "Ni 3d": 40, "H 1s": 3, "O 2p": 2, "the rest": 9}, "shares_of_the_lowest_empty_state_percent": {"O 2p": 53, "N 2p": 38, "H 1s": 3, "the rest": 6}}, "structure": {"cell": {"a": 8.02, "c": 7.428}, "sites": [["Ni", "2b", 0, 0, 0], ["O", "12g", 0.1581, 0.5411, 0.1243], ["N", "4d", "1/3", "2/3", 0.1239], ["N", "12g", 0.0461, 0.2367, 0.8378], ["H", "12g", 0.006, 0.3254, 0.8999], ["H", "12g", 0.1346, 0.3238, 0.3111]], "relaxed_in": "r²SCAN+rVV10", "starting_structure": "a measured one from the Crystallography Open Database"}, "ground_state": {"method": "r²SCAN+rVV10", "program": "our DFT code", "energy_above_hull_meV_per_atom": 377, "magnetic_order": "antiferromagnetic"}, "run_times": {"this_property": ["Our DFT code, r²SCAN+rVV10 single point with density of states (54 atoms, 4×4×4 k-mesh, 8×8×8 k-mesh for the density of states, spin-polarised): 80 s on 16 vCPUs (AMD EPYC)."]}}